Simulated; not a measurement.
{"formula": "MoMn2B4", "space_group": "Immm", "property": "relaxed structure and formation energy", "method": {"name": "r²SCAN", "program": "dft", "known_error": "On magnetic metals in our tests, it missed measured formation enthalpies by 0.08 eV per atom and volumes by 2% on average."}, "notes": ["A learned potential took the relaxation's first steps, and DFT finished it. No distortion of lower symmetry was looked for, except any that an order of spins or orbitals brings, so the crystal may be unstable against one.", "The hull is built from a list of measured and predicted phases of these elements, in the same method. Most of those were relaxed by a learned potential and then loosely by DFT, which in a few left the potential's cell as it was.", "In our tests the cohesive energies of 22 transition metals missed by 0.4 eV per atom on average, and a compound carries its elements' errors in proportion.", "The states at the Fermi level are averaged over about 0.1 eV.", "A label such as B1 counts that element's sites, in the structure's order.", "The formation energy is relative to bcc Mo, antiferromagnetic δ-Mn (lower in r²SCAN than its usual form) and α-rhombohedral B.", "Our list of phases has no other structure of this formula, so none was compared.", "r²SCAN can give a metal moments that are too large, or that the real one lacks, and can choose the wrong order."], "structure": {"cell": {"a": 3.006, "b": 3.084, "c": 12.892}, "sites": [["Mo", "2a", 0, 0, 0], ["Mn", "4j", 0.5, 0, 0.1867], ["B", "4i", 0, 0, 0.4288], ["B", "4j", 0.5, 0, 0.3542]], "relaxed_in": "r²SCAN", "before_relaxation": {"source": "a calculated one from the Materials Project", "space_group": "Immm", "cell": {"a": 3.021, "b": 3.087, "c": 12.885}, "sites": [["Mo", "2a", 0, 0, 0], ["Mn", "4j", 0.5, 0, 0.1865], ["B", "4i", 0, 0, 0.4278], ["B", "4j", 0.5, 0, 0.3523]]}}, "values": {"formation_energy_eV_per_atom": -0.448, "energy_above_hull_meV_per_atom": 12, "cohesive_energy_eV_per_atom": 5.71, "band_gap_eV": 0.0, "states_at_fermi_level_per_eV_per_atom": 0.32, "unenhanced_sommerfeld_coefficient_mJ_per_K2_per_mol_of_atoms": 0.75, "density_g_per_cm3": 6.92, "volume_Å3_per_atom": 8.54, "magnetic_order": "ferromagnetic", "kind_of_order_is_decided_in_this_method": true, "net_moment_μB_per_formula_unit": 4.25, "dimensions_of_bonding": 3, "is_polar": false, "nearest_neighbours_Å": {"B–B": 1.78, "Mn–B": 2.14, "Mo–B": 2.34}, "neighbours": {"Mo": "12 B (8 at 2.34 and 4 at 2.43 Å), 4 Mn at 2.84 Å and 4 Mo (2 at 3.01 and 2 at 3.08 Å)", "Mn": "7 B (2 at 2.14, 1 at 2.16 and 4 at 2.22 Å), 8 Mn (4 at 2.70, 2 at 3.01 and 2 at 3.08 Å) and 2 Mo at 2.84 Å", "B1": "3 B (2 at 1.78 and 1 at 1.84 Å), 2 Mn at 2.14 Å and 4 Mo at 2.34 Å", "B2": "2 B at 1.78 Å (115° apart), 5 Mn (1 at 2.16 and 4 at 2.22 Å) and 2 Mo at 2.43 Å"}, "lowest_mixture_of_other_formulas": [{"formula": "MnB", "space_group": "Pnma", "share_of_atoms": 0.571, "formation_energy_eV_per_atom": -0.468, "structure_is_from": "the Materials Project"}, {"formula": "MoB2", "space_group": "R-3m", "share_of_atoms": 0.429, "formation_energy_eV_per_atom": -0.449, "structure_is_from": "the Materials Project"}], "energy_above_that_mixture_meV_per_atom": 12}, "notes_on_the_results": {"notes": ["The relaxed crystal is itself among the listed phases, one from the Materials Project, and the Materials Project or the COD lists a sample in its space group."]}, "run_times": {"relaxation_and_ground_state": ["r²SCAN single point, 8 runs (7 atoms): from 3 s (800 k-points, light settings) to 39 s (675 k-points, spin-polarised, light settings) on 4 vCPUs (AMD EPYC), summing to 2.2 min.", "r²SCAN single point, 16 runs (spin-polarised): from 6 s (14 atoms, 400 k-points, light settings) to 81 s (28 atoms, 400 k-points, light settings) on 16 vCPUs, summing to 4.9 min.", "r²SCAN relaxation, 3 runs (spin-polarised): from 20 s (7 atoms, 675 k-points, 6 steps) to 65 s (14 atoms, 288 k-points, 8 steps) on 16 vCPUs (AMD EPYC), summing to 1.8 min.", "r²SCAN single point with band energies (7 atoms, 1,536 k-points, bands at 571 k-points, spin-polarised): 19 s on 16 vCPUs (AMD EPYC).", "Together these used 2.0 vCPU-hours."]}}